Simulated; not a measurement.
{"formula": "Li4Ba3P4", "space_group": "Immm", "property": "relaxed structure and formation energy", "method": {"name": "r²SCAN", "program": "dft", "known_error": "On compounds other than oxides and halides in our tests, it missed measured formation enthalpies by 0.06 eV per atom and volumes by 1.6% on average. Its competing phases and elements may have used any of our builds. Put on one zero, their energies agreed within 0.13 meV per atom in nine of ten, but about one magnetic run in fifty ended in another state."}, "notes": ["A learned potential took the relaxation's first steps, and DFT finished it. No distortion of lower symmetry was looked for, except any that an order of spins or orbitals brings, so the crystal may be unstable against one.", "The hull is built from a list of measured and predicted phases of these elements, in the same method. Most of those were relaxed by a learned potential and then loosely by DFT, which in a few left the potential's cell as it was.", "A label such as Ba1 counts that element's sites, in the structure's order.", "The formation energy is relative to bcc Li, bcc Ba and black P (measured enthalpies usually start from red P or else from white P, which lies higher).", "Our list of phases has no other structure of this formula, so none was compared."], "caution": "Some of these results are doubtful; see the notes after them.", "values": {"formation_energy_eV_per_atom": -1.059, "energy_above_hull_meV_per_atom": 0, "cohesive_energy_eV_per_atom": 3.42, "band_gap_eV": 0.58, "gap_is_direct": true, "least_direct_gap_eV": 0.58, "density_g_per_cm3": 3.76, "volume_Å3_per_atom": 22.63, "magnetic_order": "none", "dimensions_of_bonding": 3, "is_polar": false, "nearest_neighbours_Å": {"P–P": 2.25, "Li–P": 2.7, "Li–Ba": 3.23, "Ba–P": 3.26}, "neighbours": {"Li": "4 P (1 at 2.70, 2 at 2.72 and 1 at 2.97 Å), 3 Li (1 at 2.73 and 2 at 3.25 Å) and 3 Ba at 3.23 Å [LiP₄ tetrahedron, angles 106 to 115°]", "Ba1": "6 P (2 at 3.29 and 4 at 3.30 Å), 8 Li at 3.87 Å and 4 Ba at 4.04 Å [BaP₆ octahedron]", "Ba2": "6 Li at 3.23 Å, 8 P (4 at 3.26, 2 at 3.35 and 2 at 3.72 Å) and 3 Ba (2 at 4.04 and 1 at 4.05 Å)", "P1": "1 P at 2.25 Å, 2 Li at 2.97 Å and 6 Ba (4 at 3.26 and 2 at 3.30 Å)", "P2": "6 Li (2 at 2.70 and 4 at 2.72 Å) and 5 Ba (1 at 3.29, 2 at 3.35 and 2 at 3.72 Å)"}, "lowest_mixture_of_other_formulas": [{"formula": "LiBaP", "space_group": "P6_3/mmc", "share_of_atoms": 0.545, "formation_energy_eV_per_atom": -1.107, "structure_is_from": "the Materials Project"}, {"formula": "Li2BaP2", "space_group": "I4/mmm", "share_of_atoms": 0.455, "formation_energy_eV_per_atom": -0.995, "structure_is_from": "OQMD"}], "energy_above_that_mixture_meV_per_atom": -3}, "structure": {"cell": {"a": 4.597, "b": 6.99, "c": 15.492}, "sites": [["Li", "8l", 0, 0.3048, 0.3198], ["Ba", "2a", 0, 0, 0], ["Ba", "4j", 0.5, 0, 0.3693], ["P", "4h", 0, 0.161, 0.5], ["P", "4i", 0, 0, 0.2123]], "relaxed_in": "r²SCAN", "before_relaxation": {"source": "a calculated one from the Alexandria database", "space_group": "Immm", "cell": {"a": 4.611, "b": 7.018, "c": 15.527}, "sites": [["Li", "8l", 0, 0.305, 0.3205], ["Ba", "2a", 0, 0, 0], ["Ba", "4j", 0.5, 0, 0.3689], ["P", "4h", 0, 0.1612, 0.5], ["P", "4i", 0, 0, 0.2122]]}}, "notes_on_the_results": {"notes": ["With a gap as narrow as this crystal's, r²SCAN can put the wrong valley lowest, as it does in Ge.", "Through its 4 P, Li shares faces with 3 Ba, edges with 3 Li and 2 Ba, and corners with 10 Li (Li–P–Li 104 to 159°) and 8 Ba. Through its 6 P, Ba1 shares faces with 4 Ba, edges with 8 Li and 2 Ba, and corners with 4 Li and 12 Ba (Ba–P–Ba 137 to 138°). Through its 8 P, Ba2 shares faces with 6 Li and 5 Ba, edges with 6 Ba, and corners with 14 Li and 8 Ba.", "The relaxed crystal is itself among the listed phases, one built by analogy with a form of Li₄Ba₃As₄.", "No moments survive from a start with parallel spins.", "The band gap is direct, at a point near k = (0, 0.48, 0.04). The conduction bands are as low at the zone-boundary point k = (0, 0.5, 0.5), to within 0.01 eV. Here k is in the reciprocal axes of the conventional cell.", "At its size, the gap in r²SCAN is typically 20 to 40% too narrow, by our tests, and can be under half the real one."]}, "run_times": {"relaxation_and_ground_state": ["The learned potential PET-MAD, first guess at the structure, which DFT may not use (11 atoms): 13 s on 4 vCPUs (AMD EPYC).", "r²SCAN single point, 2 runs (11 atoms): 15 s (160 k-points) and 22 s (48 k-points, spin-polarised) on 4 vCPUs (Intel Xeon).", "r²SCAN relaxation (11 atoms, 96 k-points, 5 steps): 10 s on 16 vCPUs (Intel Xeon).", "r²SCAN single point with band energies (11 atoms, 96 k-points, bands at 109 k-points): 19 s on 16 vCPUs (Intel Xeon).", "r²SCAN single point with band energies, 4 runs (11 atoms, 96 k-points): from 12 s (bands at 19 k-points) to 21 s (bands at 11 k-points) on 4 vCPUs (Intel Xeon), summing to 59 s.", "Together these used 15 vCPU-minutes."]}}